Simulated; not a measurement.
{"film": "amorphous In–Ga–Zn oxide (In:Ga:Zn = 1:4:1)", "defect": "one added H", "series": "Added H atoms in amorphous In–Ga–Zn oxide (In:Ga:Zn = 1:4:1), from site to site", "method": "Plane-wave PAW DFT in our DFT code, at the one k-point (¼, ¼, ¼) and at the film's own fixed lattice. r²SCAN found the structures, with the middle of a smooth cutoff at 330 eV in the searches and then at 540 eV. HSE06, DD-PBE0 and HISS are single points at those structures, at 510 eV. DD-PBE0 has 1/ε∞ = 0.294 of exact exchange, by the film's calculated ε∞, and HISS is a double range-separated hybrid. An even number of electrons was relaxed without spin, and then tested for a lower magnetic state in r²SCAN, but in the hybrids only at saddles with a narrow gap. \"HSE06, relaxed\" is no single point, but has each structure converged again in HSE06. At each charge DFT relaxed starting structures about the site, and for a full shell that stayed there a learned potential proposed more. The lowest form at the site was taken, which needn't be the lowest in the cell. Where hops were searched, it then settled, step by step, into any lower minimum that it reaches with its electrons kept, either over less than 0.2 eV or, if that minimum is no hop away, by a way no higher than its lowest hop. Values are for the settled form unless they say otherwise. H was searched throughout one sphere, of radius 3.5 Å about an O, so its forms lie at different places. At +1 it's a hydroxyl. At −1 it was searched as H⁻ on metal, and separately as a hydroxyl beside two electrons that metals trap within 4.2 Å of the H, and a level takes the lower of those in each method unless it says otherwise. That second search mostly began by drawing two metals together as the O between them made way. It had no learned potential, hops or settling, so how fast its form arises is unknown, and charge 0 wasn't started from it. A formation energy has the Fermi level at the conduction edge, counts O from ½O₂ and H from ½H₂ at rest, and has Kumagai and Oba's correction for a charge's images. A level (q/q′) is the Fermi level at which those charges tie. Levels are counted from the same method's conduction edge in the perfect cell, with its atoms at rest, so a negative one is in the gap and a positive one in the band. That edge is at Γ, from a 2×2×2 mesh. Electrons that spread over more than a quarter of the atoms are the band's, and give no value. Atoms' shares and charges, lengths and harmonic wavenumbers are r²SCAN's. A free energy adds the ideal gas and three modes for each atom that comes or goes, and no other change in the film's vibrations or edges. To see whether the glass itself had relaxed, each full shell's form was undone, with any missing O put back in the best of up to 25 holes. A form one hop away wasn't, and may include such a gain. It's the end of one of the lowest few hops, and others may end lower. In, Ga and Zn count as bonded to O within 2.65, 2.35 and 2.5 Å, and to H within 2.45, 2.2 and 2.25. A bond to O is broken or made if it passes that by 0.15 Å on both sides. Coordinates are in Å from the O, the vacant site, the H or the middle of two H.", "film's_making": "The film is modelled by 8 cubic, periodic and stoichiometric cells of 174 atoms, with no surface and no hydrogen of their own. A learned potential cooled each from a melt, at 10 K/ps from 1,900 to 700 K, at no pressure. r²SCAN relaxed the cells to zero pressure, though a cube keeps a shear stress of about 1 GPa, and aged them: it put a vacancy (neutral, and +2) or a proton at each O, or a hydride beside each metal atom, relaxed, undid that and relaxed again, and kept any form that was over 0.04 eV lower with no O–O or metal–metal bond. A wider search can still find lower ones. A sputtered or ALD film isn't made so, and its structure may differ.", "known_errors": "At 34 sites r²SCAN's search was repeated with twice the effort and another seed. Of their 60 forms, 49 kept their energy within 0.05 eV. Seven came out lower, by up to 0.4 eV (about 30% of r²SCAN's gap), and four higher, by up to 0.75. Forms in five compositions were relaxed again in cells eight times as large, in r²SCAN at the lower cutoff and with no new search. Some bare vacancies then gave their electrons to the band, and fell by 0.4 to 1.5 eV (30% of r²SCAN's gap or more), so the small cell can hold forms that a film wouldn't. They were all three neutral ones whose filled level lay within 0.3 eV of the conduction edge, three of 13 from there to 0.7, and seven of nine at +1 within 0.6, but none of 13 deeper forms. With electrons kept at the defect, 39 levels moved by 0.05 eV (root mean square; 4% of that gap), and 81 formation energies by 0.06, but 20 others, in which more than five atoms move over 0.5 Å, by 0.18 (15%). At the same structures, 16 r²SCAN levels differed in VASP by 0.04 eV, and 40 formation energies by 0.07 (root mean squares; 3 and 5% of the gap). From each method's conduction edge, 29 levels lay on average 0.57 eV higher in r²SCAN than in the RPA with G₀W₀'s edge, and 0.40 higher in HSE06 (19 and 14% of G₀W₀'s gap). DD-PBE0's and HISS's differed from the RPA's by 2 and 5% of it (root mean squares), though their gaps are 17% wider. Those tests were made before the hydroxyl was searched at −1. With about twice the starts its energy stayed within 0.05 eV at 17 of 24 sites, fell at six, by up to 0.3 eV (about 25% of r²SCAN's gap), and rose at one, by 0.4. A site then also starts from the whole cell's other minima, which lowered about one in eight, by a median of 0.3 eV and up to 1.2. Others may be missed by as much. In cells eight times as large, 20 forms with two electrons trapped beside one H were relaxed again too. Five of the nine whose filled level lay over r²SCAN's conduction edge or within 0.3 eV of it gave them to the band, but none of 11 deeper ones. With their electrons kept, their levels moved by 0.05 eV (root mean square; 3% of r²SCAN's gap). With the hydroxyl, 13 r²SCAN levels differed in VASP by 0.02 eV (2% of the gap), and 11 lay on average 0.57 eV over the RPA's, HSE06's 0.36 over, DD-PBE0's 0.04 under and HISS's 0.06 over (19, 12, 1 and 2% of G₀W₀'s gap). The correction for images puts its whole charge at the H, which by a model of two point charges lowers its level by about 0.02 eV.", "lab_check": "We found no measured thermodynamic level or formation energy of this defect in an amorphous film, so those and their trends with composition are unchecked. r²SCAN and HSE06 make H a shallow donor in crystalline ZnO, In₂O₃ and β-Ga₂O₃, as H or muonium is observed to be, while DD-PBE0 and HISS put its (+1/−1) level 0.3 eV under β-Ga₂O₃'s conduction edge. In dense amorphous InGaZnO₄ each method makes the lowest H⁺ stabler than the lowest H⁻ up to the conduction edge, in all eight cells, and in HSE06 no neutral atom was stable at any of 58 sites, as measured carriers and muons imply. A hydroxyl beside two trapped electrons, which was searched after that check, is stabler than the cell's lowest H⁺ at the edge in one of them in DD-PBE0 and HISS, and in none in r²SCAN or HSE06. With no bar set, H⁻'s filled level there (at the 50 or so sites where it stood out from the valence band) was on average 27% shallower in HSE06 than a measured state that grows with H but may be OH's, and 3 to 6% deeper in HISS and DD-PBE0. Five of hydrogen's harmonic wavenumbers in crystalline ZnO and In₂O₃ were 5.3% from measured ones in r²SCAN (root mean square, with the stretches' anharmonicity taken out), which just misses our bar of 5%. HSE06's gap of amorphous InGaZnO₄ is 21% under measured ones, and DD-PBE0's and HISS's are 8 to 9% over.", "cell": {"atoms": "In12 Ga48 Zn12 O102", "side_Å": 12.89, "film's_density_g/cm³": 5.53}, "site": "cell 7, site 170, an O that was chosen at random, apart from its cell's others", "cell's_gap_eV": {"r²SCAN": 1.79, "HSE06": 2.99, "DD-PBE0": 4.14, "HISS": 3.94, "HSE06, relaxed": 3.04}, "calculated_static_permittivity_in_the_correction": 11.9, "charges": [{"charge": "+1", "starting_structures": "54, of which 11 went to another place or bonding", "hydrogen_is": "a hydroxyl", "hydrogen": [{"nearest_O_Å": 0.971, "next_O_Å": 2.42, "between_those_O_Å": 3.22, "nearest_O's_metals": "Ga at 1.87 Å (4 O), In at 2.25 Å (6 O)", "Bader_charge_e": 0.61}], "from_the_chosen_site_Å": 2.71, "film's_change": {"furthest_move": "O by 0.67 Å", "move_over_0.5_Å": "1 O", "bonds_broken": "2 Ga–O and 1 Zn–O", "bonds_made": "1 Ga–O"}, "atoms_within_3.5_Å_xyz": "H 0.00 0.00 0.00; O 0.06 -0.92 0.29; Ga -0.85 -1.02 1.93; O -0.43 2.19 0.95; O -1.50 -0.14 -1.99; O 2.18 1.51 0.28; In 1.20 -2.33 -1.05; Ga -0.02 0.22 -3.03; Zn -1.94 -1.99 -1.47; O -2.66 -0.65 1.68; Ga 3.10 0.02 0.89; O 1.36 -1.01 -2.76; O 2.92 -1.64 -0.01; O -0.36 0.01 3.34; Ga 2.23 2.05 -1.52; O 0.87 1.83 -2.77; Ga 1.27 2.96 1.30; O -3.05 1.71 -0.09", "H's_wavenumbers_cm⁻¹": [3670, 1059, 535], "formation_energy_eV": {"r²SCAN": -0.83, "HSE06": -0.68, "DD-PBE0": -0.25, "HISS": -0.47, "HSE06, relaxed": -0.66}, "of_which_the_images'_correction_in_r²SCAN_eV": 0.09, "to_add_for_a_free_energy_eV": {"for its H, against 0.05 bar of H₂": {"100 °C": 0.44, "250 °C": 0.56}}}, {"charge": "0", "searched_without": "any start from the hydroxyl beside trapped electrons, which with one electron may be a form too, and the lowest", "starting_structures": "2, of which 1 trapped their charge elsewhere in the film and 1 gave electrons to the conduction band", "no_form": "r²SCAN found none here, and the hybrids weren't tried."}, {"charge": "−1", "searched_as": "H⁻ on metal", "starting_structures": "45, of which 7 went to another place or bonding and 4 gave electrons to the conduction band", "hydrogen_is": "H on metal", "hydrogen": [{"nearest_O_Å": 2.505, "its_metals": "Ga at 1.59 Å (3 O), Zn at 1.80 Å (5 O)", "Bader_charge_e": -0.45}], "from_the_chosen_site_Å": 2.62, "film's_change": {"furthest_move": "Ga by 1.15 Å", "move_over_0.5_Å": "1 Ga and 2 Zn", "bonds_broken": "1 Ga–O and 1 Zn–O", "bonds_made": "2 Zn–O"}, "atoms_within_3.5_Å_xyz": "H 0.00 0.00 0.00; Ga 0.11 -1.59 0.04; Zn 0.45 1.59 -0.71; O -1.60 1.71 -0.87; O -0.18 2.27 1.26; O -1.03 -1.96 -1.39; O 1.42 -0.08 2.26; O 1.83 -1.90 -0.59; O 2.56 0.86 -0.43; Ga -0.01 1.00 2.61; Ga -2.09 1.73 0.88; O -1.74 0.46 2.22; O -0.23 -2.31 1.67; O 0.88 1.06 -2.64; In 2.11 -0.55 -2.19; Ga 2.93 0.34 1.33", "H's_wavenumbers_cm⁻¹": [1931, 759, 732], "highest_filled_Kohn–Sham_level_with_over_8%_on_H,_where_near_or_over_the_valence_edge_eV": {"r²SCAN": -1.79, "HSE06": -2.83, "DD-PBE0": -3.95, "HISS": -3.74, "HSE06, relaxed": -2.85}, "formation_energy_eV": {"r²SCAN": 0.51, "HSE06": 0.34, "DD-PBE0": -0.16, "HISS": -0.13, "HSE06, relaxed": 0.31}, "of_which_the_images'_correction_in_r²SCAN_eV": 0.12, "to_add_for_a_free_energy_eV": {"for its H, against 0.05 bar of H₂": {"100 °C": 0.33}}}, {"charge": "−1", "searched_as": "a hydroxyl beside two trapped electrons", "starting_structures": "90, of which 25 gave electrons to the conduction band, 22 went to another place or bonding and 5 trapped their charge elsewhere in the film", "hydrogen_is": "a hydroxyl", "hydrogen": [{"nearest_O_Å": 0.974, "next_O_Å": 2.11, "between_those_O_Å": 2.56, "nearest_O's_metals": "Ga at 2.02 Å (5 O), Zn at 2.04 Å (3 O), In at 2.29 Å (6 O)", "Bader_charge_e": 0.58}], "trapped_electrons": {"of_the_highest_filled_level": "In with 4 O has 23% (and gains 0.68 e), Zn with 3 O has 21% (and gains 0.45 e)", "closest_of_those_metals": "In–Zn at 2.57 Å, against 3.29 in the perfect film"}, "from_the_chosen_site_Å": 3.11, "film's_change": {"furthest_move": "Zn by 1.57 Å", "move_over_0.5_Å": "2 Zn, 4 O and 1 In", "bonds_broken": "2 In–O, 1 Ga–O and 2 Zn–O", "bonds_made": "1 In–O, 1 Ga–O and 1 Zn–O"}, "atoms_within_3.5_Å_xyz": "H 0.00 0.00 0.00; O 0.18 0.88 -0.38; O -1.64 0.23 1.31; O 1.52 -1.49 -0.56; Zn -1.15 0.60 -1.90; Ga -0.84 1.91 1.03; In 2.43 0.47 -0.48; Ga 1.64 -1.91 1.24; O 2.52 -0.31 1.58; Ga -1.32 -1.17 2.44; O -2.83 -0.26 -1.11; O 0.05 -2.31 2.02; O 0.23 1.81 2.53; O -0.44 -0.98 -2.95; O 2.39 2.37 0.53; Ga -3.38 -0.40 0.67; In 0.69 -2.62 -2.18", "H's_wavenumbers_cm⁻¹": [3605, 959, 796], "trapped_electrons'_Kohn–Sham_level_eV": {"r²SCAN": -0.49, "HSE06": -1.13, "DD-PBE0": -2.12, "HISS": -1.66, "HSE06, relaxed": -1.18}, "formation_energy_eV": {"r²SCAN": 0.92, "HSE06": 0.68, "DD-PBE0": 0.19, "HISS": 0.34, "HSE06, relaxed": 0.65}, "of_which_the_images'_correction_in_r²SCAN_eV": 0.11, "relaxed_at_+1,_in_r²SCAN_at_the_lower_cutoff": {"over_the_form_given_at_+1_eV": 0.85, "film's_furthest_atom_from_its_first_place_Å": 1.41}}], "level_(+1/−1)_from_the_conduction_edge_eV": {"r²SCAN": 0.67, "HSE06": 0.51, "DD-PBE0": 0.05, "HISS": 0.17, "HSE06, relaxed": 0.49}, "that_level_with_each_form_at_−1_eV": {"searched as H⁻ on metal": {"r²SCAN": 0.67, "HSE06": 0.51, "DD-PBE0": 0.05, "HISS": 0.17, "HSE06, relaxed": 0.49}, "searched as a hydroxyl beside two trapped electrons": {"r²SCAN": 0.88, "HSE06": 0.68, "DD-PBE0": 0.22, "HISS": 0.4, "HSE06, relaxed": 0.65}}, "stable_charge_at_the_conduction_edge,_before_any_hop": {"r²SCAN": "+1", "HSE06": "+1", "DD-PBE0": "+1", "HISS": "+1", "HSE06, relaxed": "+1"}, "those_methods_agree_on_it": true, "notes": ["At charge +1, the film doesn't go back once the defect is undone, but in r²SCAN stays 0.05 eV over where it began.", "In the first form at −1, the film doesn't go back once the defect is undone, but in r²SCAN stays 0.13 eV over where it began."], "note_on_the_runs": "A run of rough relaxations has up to four, with the time of all and the steps of the longest.", "run_times": ["rough r²SCAN relaxations of a search, in our DFT code, 28 runs (174 to 175 atoms): 42 to 761 s each on 8 vCPUs (AMD EPYC, Intel Xeon).", "relaxations with a learned potential, and not DFT, 2 runs (175 atoms): 6 to 8 s each on one shared H100.", "rough r²SCAN relaxations of a search, in our DFT code, 30 runs (174 to 175 atoms): 103 to 3,848 s each on 4 vCPUs (AMD EPYC, Intel Xeon).", "r²SCAN relaxation and single point, in our DFT code, 6 runs (174 to 175 atoms): 182 to 665 s each on 8 vCPUs (AMD EPYC, Intel Xeon).", "single points in HSE06, DD-PBE0, HISS, with the search for lower states, in our DFT code, 3 runs (175 atoms): 44 to 81 s each on one H100.", "HSE06 relaxation and single point, in our DFT code, 3 runs (175 atoms): 24 to 28 s each on one H100.", "r²SCAN force constants by finite differences, in our DFT code, 3 runs (175 atoms): 185 to 327 s each on 8 vCPUs (AMD EPYC).", "the molecule H₂ in each method, in our DFT code (2 atoms): 68 s on one H200.", "rough r²SCAN relaxations of a search, in our DFT code (174 atoms): 8 s on one H200.", "r²SCAN relaxation and single point, in our DFT code (174 atoms): 13 s on one H200.", "single points in HSE06, DD-PBE0, HISS, with the search for lower states, in our DFT code (174 atoms): 37 s on one H200.", "HSE06 relaxation and single point, in our DFT code (174 atoms): 23 s on one H200.", "single points in r²SCAN, HSE06, DD-PBE0, HISS, with the search for lower states, in our DFT code (174 atoms): 114 s on one H200.", "single points in HSE06, with the search for lower states, in our DFT code (174 atoms): 35 s on one H200."]}